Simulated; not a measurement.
{"formula": "PuI2Cl", "space_group": "Immm", "property": "orbital make-up of the electronic states", "method": {"name": "r²SCAN+rVV10, with Löwdin's projections of the states", "program": "our DFT code", "known_error": "In our tests on 61 crystals, our DFT code and VASP agreed within 0.05 eV on a centre and 1 point on a share nine times in ten, but another choice of orbitals often changes a share by 10 to 60% of itself, and typically moves a centre by 0.1 eV, or by 0.3 for an early metal's d and 0.7 for a metal's p."}, "notes": ["Our DFT code projects the states on free atoms' orbitals, made orthogonal by Löwdin's method, and our own script averages over energy, so counts and shares are approximate.", "A shell's centre is the mean energy of the middle 80% of its filled states, over all its element's atoms, and its marks are the means around their 10% and 90% points. Its count includes its share of the bonds, so a formally empty shell has one too.", "Energies are from the valence-band top, and states are counted down to −12 eV, or −17 for Pu 6d, I 5p and Cl 3p. A shell may have gaps between its marks, so its centre is a mean and needn't be a level. Weight in a distant band can pull a mark far out, and the centre too.", "In reality the 5f states of Pu are much changed by spin–orbit coupling and by correlation, which are left out, so their figures are only a rough guide.", "The shares of the highest filled and the lowest empty state are means over any states that are degenerate with them. Those within 0.3 eV can differ, since a flatter band nearby can outweigh that state.", "The rest of the states lies in shells that aren't named, such as most elements' outer s, or in no orbital, as between the atoms. Most metals' empty p shells aren't projected on, so their neighbours' counts and shares take in part of that weight.", "The d shell of Pu is wide enough to take in part of the neighbours' states, so its weight in the filled states can be too high.", "These states are calculated without spin–orbit coupling, which would split I 5p.", "The remaining notes are on the crystal's structure and ground state.", "A partly filled 5f shell has several states in r²SCAN, and a calculation can end in one that is up to 0.1 eV per atom above the lowest, with another gap and another ranking of the magnetic orders.", "r²SCAN puts the filled 5f levels of plutonium too high and the empty ones too low, so the real gap may be much wider than r²SCAN's, as it was by 1.5 to 2 eV in our tests of three dioxides.", "With spin–orbit coupling a gap in r²SCAN+rVV10 is usually too narrow, so it needn't be nearer the real one than the gap without.", "r²SCAN+rVV10 can choose the wrong magnetic order, or give one to a crystal that really has none."], "caution": "The crystal's structure or ground state is in some doubt; see the notes after the results.", "structure": {"cell": {"a": 4.47, "b": 5.451, "c": 13.178}, "sites": [["Pu", "2a", 0, 0, 0], ["I", "4j", 0.5, 0, 0.1624], ["Cl", "2d", 0.5, 0, 0.5]], "relaxed_in": "r²SCAN+rVV10", "starting_structure": "a calculated one from the Alexandria database"}, "values": {"filled_shells": {"Pu 6d": {"electrons_per_atom": 1.9, "centre_eV": null, "lower_mark_eV": null, "upper_mark_eV": -1.7}, "Pu 5f": {"electrons_per_atom": 5.3, "centre_eV": -0.64, "lower_mark_eV": -1.9, "upper_mark_eV": -0.1}, "I 5p": {"electrons_per_atom": 5.2, "centre_eV": -2.08, "lower_mark_eV": -3.2, "upper_mark_eV": -1.2}, "Cl 3p": {"electrons_per_atom": 5.3, "centre_eV": -3.45, "lower_mark_eV": -4.6, "upper_mark_eV": -2.4}}, "shares_within_0.3_eV_of_the_valence_band_top_percent": {"Pu 5f": 94, "I 5p": 4, "Cl 3p": 1, "the rest": 1}, "shares_within_0.3_eV_of_the_conduction_band_bottom_percent": {"Pu 5f": 90, "I 5p": 5, "Pu 6d": 2, "Cl 3p": 2, "the rest": 1}, "shares_of_the_highest_filled_state_percent": {"Pu 5f": 71, "I 5p": 18, "Cl 3p": 10, "the rest": 1}, "shares_of_the_lowest_empty_state_percent": {"Pu 5f": 96, "I 5p": 2, "the rest": 1}, "other_spins_edge_below_the_valence_band_top_eV": 0.99, "other_spins_edge_above_the_conduction_band_bottom_eV": 1.69, "top_and_bottom_have_opposite_spins": false}, "ground_state": {"method": "r²SCAN+rVV10", "program": "our DFT code", "energy_above_hull_meV_per_atom": 56, "magnetic_order": "ferromagnetic", "kind_of_order_is_decided_in_this_method": false}, "notes_on_the_results": {"notes": ["Part of Pu 6d lies far down, among the s bands, which pull its lower mark down to −13.4 eV, and can pull its centre too, which comes out at −4.60 eV, so neither is given as a value.", "The remaining notes are on the crystal's structure and ground state.", "The crystal's relaxation moved far from the starting structure.", "The crystal's relaxation began in space group C2/m with 4 atoms in the primitive cell, and ended within 0.03 Å of the higher symmetry of space group Immm.", "The ground state's moments on plutonium are the spins alone, without the orbital moments that spin–orbit coupling brings. The real moments on plutonium, and their order, may be quite different, or they may vanish.", "The magnetic order is undecided, since the lowest states are too close to rank with confidence."]}, "run_times": {"this_property": ["Our DFT code, r²SCAN+rVV10 single point with density of states (4 atoms, 294 k-points, 1,859-point k-mesh for the density of states, spin-polarised): 94 s on 16 vCPUs (Intel Xeon)."]}}